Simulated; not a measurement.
{"formula": "In2PaBr6", "space_group": "P2_1/c", "property": "band gap", "method": {"name": "HSE06, without phonons or spin–orbit coupling", "program": "dft", "known_error": "We have no test on such magnets, and in our tests on four magnetic dioxides of actinides HSE06 missed the measured gap by 0.3 eV on average."}, "notes": ["The least direct gap is taken within one spin.", "Spin–orbit coupling, which is left out, splits a partly filled f shell, and may change this gap markedly.", "Coordinates of k are in the reciprocal axes of the conventional cell.", "The remaining notes are on the crystal's structure and ground state.", "Few compounds of Pa have been made, so a missing competing phase is likelier than usual.", "A partly filled 5f shell has several states in r²SCAN, and a calculation can end in one that is up to 0.1 eV per atom above the lowest, with another gap and another ranking of the magnetic orders.", "r²SCAN puts the filled 5f levels of protactinium too high and the empty ones too low, so the real gap may be much wider than r²SCAN's, as it was by 1.5 to 2 eV in our tests of three dioxides.", "r²SCAN+rVV10 can choose the wrong magnetic order, or give one to a crystal that really has none."], "caution": "The crystal's structure or ground state is in some doubt; see the notes after the results.", "structure": {"cell": {"a": 7.424, "b": 7.975, "c": 12.743, "beta": 124.25}, "sites": [["In", "4e", 0.2805, 0.0875, 0.7583], ["Pa", "2a", 0, 0, 0], ["Br", "4e", 0.1604, 0.0154, 0.258], ["Br", "4e", 0.2327, 0.7024, 0.0465], ["Br", "4e", 0.3565, 0.1876, 0.0434]], "relaxed_in": "r²SCAN+rVV10", "starting_structure": "a calculated one from the Alexandria database"}, "values": {"band_gap_eV": 3.18, "gap_type": "indirect", "valence_top_at": "Γ", "conduction_bottom_at": "zone-boundary point k = (0.5, 0, 0)", "least_direct_gap_eV": 3.22, "least_direct_gap_at": "zone-boundary point k = (0.5, 0, 0)", "band_gap_with_spin_orbit_eV": null}, "ground_state": {"method": "r²SCAN+rVV10", "program": "dft", "energy_above_hull_meV_per_atom": 0, "band_gap_eV": 1.19, "band_gap_with_spin_orbit_eV": 0.99, "magnetic_order": "ferromagnetic", "kind_of_order_is_decided_in_this_method": false}, "notes_on_the_results": {"notes": ["Both edges belong to the majority spin.", "HSE06 with spin–orbit coupling isn't set up here for magnets. The change that the coupling makes in r²SCAN+rVV10 would leave a gap of 2.98 eV, but what it does to this partly filled shell there needn't hold in HSE06.", "The remaining notes are on the crystal's structure and ground state.", "The crystal's relaxation moved far from the starting structure.", "The ground state's moments on protactinium are the spins alone, without the orbital moments that spin–orbit coupling brings. The real moments on protactinium, and their order, may be quite different, or they may vanish.", "The magnetic order is undecided, since the lowest states are too close to rank with confidence. The spins lie 7.4 Å or more apart and hardly couple, so they would be paramagnetic at all but the lowest temperatures.", "The gap depends on the order: in r²SCAN+rVV10 and on the same k-points, another state, with opposed spins and no net moment, has a gap that is 0.06 eV wider."]}, "run_times": {"this_property": ["HSE06 single point with band energies (18 atoms, 12 k-points, bands at 8 k-points, spin-polarised): 13 min on 16 vCPUs (Intel Xeon).", "HSE06 single point with band energies (18 atoms, 12 k-points, bands at 8 k-points, spin-polarised): 9.0 min on 32 vCPUs (Intel Xeon).", "PBEsol+U single point, 2 runs (18 atoms, 4 k-points, spin-polarised): 12 to 16 s each on 4 vCPUs (AMD EPYC).", "PBEsol+U search for the lowest filling of the orbitals (18 atoms, 4 k-points, spin-polarised, light settings): 10 s on 4 vCPUs (AMD EPYC).", "Together these used 8.3 vCPU-hours."]}}